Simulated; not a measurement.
{"formula": "Mg3Ga", "space_group": "Pm-3m", "property": "Bader charges", "method": {"name": "r²SCAN, with Bader's analysis of the density", "program": "our DFT code", "known_error": "In our tests on over 100 crystals, our DFT code's and VASP's mean charges of an element differed by 0.01 e in the median, and by about 0.3 e at most, in perchlorates, where our DFT code's match a calculation with all the electrons."}, "notes": ["A Bader charge is not an oxidation state: in a salt it's usually smaller, and in an alloy it also counts how the atoms share the space.", "Our own script averages the atoms' charges, and gives any maximum of the density on a bond between two like atoms of a non-metal or metalloid to those atoms.", "Electrons between the atoms, as in an electride, count as an atom's unless the density has a maximum there."], "values": {"mean_charges_e": {"Mg": 1.19, "Ga": -3.58}, "mean_basin_volumes_Å3": {"Mg": 9.8, "Ga": 50.9}}, "structure": {"cell": {"a": 4.314}, "sites": [["Mg", "3c", 0, 0.5, 0.5], ["Ga", "1a", 0, 0, 0]], "relaxed_in": "r²SCAN", "starting_structure": "a calculated one from the Materials Project"}, "ground_state": {"method": "r²SCAN", "program": "our DFT code", "energy_above_hull_meV_per_atom": 45, "magnetic_order": "none"}, "notes_on_the_results": {"notes": ["The remaining notes are on the crystal's structure and ground state.", "Another structure of this formula, one built by analogy with a form of Mg₃In, in space group R-3m, lies 9 meV per atom below the crystal."]}, "run_times": {"this_property": ["Our DFT code, r²SCAN single point with Bader charges (4 atoms, 2,916 k-points): 11 s on 4 vCPUs (Intel Xeon)."]}}